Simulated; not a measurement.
{"formula": "Cu2InSe2S", "space_group": "Cc", "property": "electric field gradients and quadrupole couplings", "method": {"name": "r²SCAN", "program": "dft", "known_error": "In our tests on 74 crystals, 83 quadrupole couplings of various elements lay typically 10% from the measured ones, and within 25% four times in five, though small ones can be far off."}, "notes": ["The gradients are for atoms at rest. Vzz is the tensor's principal value of largest size. A coupling is the size of eQVzz/h, for the isotope's tabulated quadrupole moment Q (Stone, IAEA, INDC(NDS)-0833, 2021). A site's number counts its element's sites in the structure's order.", "Spin–orbit coupling is left out, which can move the gradients at and beside In. In our tests it moved some heavy elements' by next to nothing, and Bi's in Bi₂Se₃ by over half."], "caution": "Some of these results are doubtful; see the notes after them.", "values": {"sites": {"Cu1": {"Vzz_1e21_V_per_m2": 1.47, "asymmetry": 0.75, "Vzz_axis": "towards a neighbouring Se", "isotope": "63Cu", "quadrupole_coupling_size_MHz": 7.83, "highest_NQR_line_MHz": 4.27}, "Cu2": {"Vzz_1e21_V_per_m2": -1.47, "asymmetry": 0.56, "Vzz_axis": "at 12° to its shortest bond (to S)", "isotope": "63Cu", "quadrupole_coupling_size_MHz": 7.85, "highest_NQR_line_MHz": 4.12}, "In": {"Vzz_1e21_V_per_m2": 3.93, "asymmetry": 0.97, "isotope": "115In", "quadrupole_coupling_size_MHz": 73.3, "highest_NQR_line_MHz": 11.2}, "Se1": {"Vzz_1e21_V_per_m2": -11.3, "asymmetry": 0.4}, "Se2": {"Vzz_1e21_V_per_m2": 11.0, "asymmetry": 0.17}, "S": {"Vzz_1e21_V_per_m2": 4.73, "asymmetry": 0.11, "isotope": "33S", "quadrupole_coupling_size_MHz": 7.94, "highest_NQR_line_MHz": 3.98}}}, "structure": {"cell": {"a": 6.89, "b": 11.831, "c": 6.841, "beta": 109.96}, "sites": [["Cu", "4a", 0, 0.0729, 0], ["Cu", "4a", 0.02, 0.2365, 0.5225], ["In", "4a", 0.0328, 0.4084, 0.0278], ["Se", "4a", 0.3768, 0.0943, 0.122], ["Se", "4a", 0.3842, 0.2681, 0.6501], ["S", "4a", 0.4153, 0.4188, 0.1504]], "relaxed_in": "r²SCAN", "starting_structure": "a calculated one from the Open Quantum Materials Database"}, "ground_state": {"method": "r²SCAN", "program": "dft", "energy_above_hull_meV_per_atom": 2, "magnetic_order": "none"}, "notes_on_the_results": {"notes": ["At Cu2, a coarser mesh of k-points changes the gradient by 6%.", "By Löwdin's projections, Cu1's d orbitals hold 9.69 electrons, and dxy + dx²−y² − (dxz + dyz)/2 − dz² is 0.00, with z along the axis of Vzz; Cu2's d orbitals hold 9.70 electrons, and dxy + dx²−y² − (dxz + dyz)/2 − dz² is +0.01, with z along the axis of Vzz. These counts move charge from anions to cations, so they compare only between sites with like neighbours, and to about 0.03 electron. A positive imbalance makes Vzz more positive, but uneven p orbitals, which aren't counted, often outweigh it.", "At In, Se1, Se2 and S, a coarser mesh of k-points may change the gradient by up to a quarter, or by 0.04 × 10²¹ V/m² where it is small.", "Where the asymmetry is near 1, Vzz's sign and axis say little."]}, "run_times": {"this_property": ["r²SCAN single point with electric field gradients, 2 runs (12 atoms): 33 s (360 k-points) and 50 s (720 k-points) on 16 vCPUs (AMD EPYC).", "r²SCAN single point (12 atoms, 360 k-points): 36 s on 16 vCPUs (AMD EPYC).", "Together these used 32 vCPU-minutes."]}}